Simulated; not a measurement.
{"formula": "C5H8N6O", "space_group": "P-1", "property": "electric field gradients and quadrupole couplings", "method": {"name": "r²SCAN+rVV10", "program": "dft", "known_error": "In our tests on 74 crystals, 83 quadrupole couplings of various elements lay typically 10% from the measured ones, and within 25% four times in five, though small ones can be far off."}, "notes": ["The gradients are for atoms at rest. Vzz is the tensor's principal value of largest size. A coupling is the size of eQVzz/h, for the isotope's tabulated quadrupole moment Q (Stone, IAEA, INDC(NDS)-0833, 2021). A site's number counts its element's sites in the structure's order.", "Our tests had no ²H, and no ¹⁴N in a molecule. Where water or a CH₃, NH₃ or NH₄ group turns, a measured coupling is an average, and can be far smaller.", "The remaining notes are on the crystal's structure and ground state.", "In a crystal of molecules, the gap in r²SCAN+rVV10 was typically 35 to 45% narrower than by G₀W₀ in our tests."], "caution": "Some of these results are doubtful; see the notes after them.", "structure": {"cell": {"a": 7.133, "b": 6.807, "c": 7.424, "alpha": 98.71, "beta": 96.86, "gamma": 104.2}, "sites": [["C", "2i", 0.0187, 0.243, 0.4542], ["C", "2i", 0.0906, 0.7545, 0.3997], ["C", "2i", 0.1373, 0.2036, 0.2051], ["C", "2i", 0.1878, 0.4655, 0.7899], ["C", "2i", 0.2142, 0.3554, 0.4961], ["H", "2i", 0.156, 0.1595, 0.0638], ["H", "2i", 0.1718, 0.5967, 0.0498], ["H", "2i", 0.2664, 1.0143, 0.8024], ["H", "2i", 0.3436, 0.9469, 0.5474], ["H", "2i", 0.3524, 0.8683, 0.3138], ["H", "2i", 0.3938, 0.6857, 0.9771], ["H", "2i", 0.3798, 0.2301, 0.772], ["H", "2i", 0.4309, 0.3936, 0.3185], ["O", "2i", 0.401, 0.1051, 0.8087], ["N", "2i", 0.0024, 0.6413, 0.2338], ["N", "2i", 0.027, 0.852, 0.7295], ["N", "2i", 0.267, 0.5735, 0.9612], ["N", "2i", 0.2794, 0.8589, 0.4224], ["N", "2i", 0.288, 0.3283, 0.3356], ["N", "2i", 0.3081, 0.4665, 0.6619]], "relaxed_in": "r²SCAN+rVV10", "starting_structure": "a measured one from the Crystallography Open Database"}, "values": {"sites": {"C1": {"Vzz_1e21_V_per_m2": 1.31, "asymmetry": 0.59}, "C2": {"Vzz_1e21_V_per_m2": 2.93, "asymmetry": 0.51}, "C3": {"Vzz_1e21_V_per_m2": -2.28, "asymmetry": 0.09}, "C4": {"Vzz_1e21_V_per_m2": 2.33, "asymmetry": 0.21}, "C5": {"Vzz_1e21_V_per_m2": -2.19, "asymmetry": 0.38}, "H1": {"Vzz_1e21_V_per_m2": 2.89, "asymmetry": 0.1, "isotope": "2H", "quadrupole_coupling_size_MHz": 0.2, "highest_NQR_line_MHz": 0.155}, "H2": {"Vzz_1e21_V_per_m2": 2.93, "asymmetry": 0.22, "isotope": "2H", "quadrupole_coupling_size_MHz": 0.202, "highest_NQR_line_MHz": 0.163}, "H3": {"Vzz_1e21_V_per_m2": 2.76, "asymmetry": 0.1, "isotope": "2H", "quadrupole_coupling_size_MHz": 0.191, "highest_NQR_line_MHz": 0.148}, "H4": {"Vzz_1e21_V_per_m2": 3.36, "asymmetry": 0.21, "isotope": "2H", "quadrupole_coupling_size_MHz": 0.232, "highest_NQR_line_MHz": 0.186}, "H5": {"Vzz_1e21_V_per_m2": 3.46, "asymmetry": 0.18, "isotope": "2H", "quadrupole_coupling_size_MHz": 0.239, "highest_NQR_line_MHz": 0.19}, "H6": {"Vzz_1e21_V_per_m2": 3.55, "asymmetry": 0.16, "isotope": "2H", "quadrupole_coupling_size_MHz": 0.245, "highest_NQR_line_MHz": 0.194}, "H7": {"Vzz_1e21_V_per_m2": 3.93, "asymmetry": 0.1, "isotope": "2H", "quadrupole_coupling_size_MHz": 0.272, "highest_NQR_line_MHz": 0.211}, "H8": {"Vzz_1e21_V_per_m2": 2.46, "asymmetry": 0.2, "isotope": "2H", "quadrupole_coupling_size_MHz": 0.17, "highest_NQR_line_MHz": 0.136}, "O": {"Vzz_1e21_V_per_m2": -12.6, "asymmetry": 0.93, "isotope": "17O", "quadrupole_coupling_size_MHz": 7.82, "highest_NQR_line_MHz": 2.09}, "N1": {"Vzz_1e21_V_per_m2": -6.22, "asymmetry": 0.89, "Vzz_axis": "at 59° to its shortest bond (to C)", "isotope": "14N", "quadrupole_coupling_size_MHz": 3.07, "highest_NQR_line_MHz": 2.99}, "N2": {"Vzz_1e21_V_per_m2": -6.5, "asymmetry": 0.37, "Vzz_axis": "at 50° to its shortest bond (to C)", "isotope": "14N", "quadrupole_coupling_size_MHz": 3.21, "highest_NQR_line_MHz": 2.7}, "N3": {"Vzz_1e21_V_per_m2": -7.53, "asymmetry": 0.37, "Vzz_axis": "at 81° to the line to its nearest atom, an H", "isotope": "14N", "quadrupole_coupling_size_MHz": 3.72, "highest_NQR_line_MHz": 3.13}, "N4": {"Vzz_1e21_V_per_m2": -7.76, "asymmetry": 0.24, "Vzz_axis": "at 87° to the line to its nearest atom, an H", "isotope": "14N", "quadrupole_coupling_size_MHz": 3.83, "highest_NQR_line_MHz": 3.11}, "N5": {"Vzz_1e21_V_per_m2": -4.76, "asymmetry": 0.58, "Vzz_axis": "at 90° to the line to its nearest atom, an H", "isotope": "14N", "quadrupole_coupling_size_MHz": 2.35, "highest_NQR_line_MHz": 2.11}, "N6": {"Vzz_1e21_V_per_m2": 5.78, "asymmetry": 0.77, "Vzz_axis": "at 35° to its shortest bond (to C)", "isotope": "14N", "quadrupole_coupling_size_MHz": 2.86, "highest_NQR_line_MHz": 2.69}}}, "ground_state": {"method": "r²SCAN+rVV10", "program": "dft", "energy_above_hull_meV_per_atom": 79, "magnetic_order": "none"}, "notes_on_the_results": {"notes": ["By Löwdin's projections, N2's p orbital along the axis of Vzz holds 1.53 electrons, and the two across it 1.20 each on average; N3's p orbital along the axis of Vzz holds 1.68 electrons, and the two across it 1.28 each on average; N4's p orbital along the axis of Vzz holds 1.68 electrons, and the two across it 1.29 each on average. These counts move charge from anions to cations, so they compare only between sites with like neighbours, and to about 0.03 electron. In our tests such counts followed large changes of a gradient, but not always those of about 10%.", "Where the asymmetry is near 1, Vzz's sign and axis say little.", "The remaining notes are on the crystal's structure and ground state.", "Learned potentials relaxed some other structures of this formula and put them higher, and DFT didn't calculate them, so one may still be lower."]}, "run_times": {"this_property": ["r²SCAN+rVV10 single point with electric field gradients (40 atoms, 144 k-points): 10 s on 16 vCPUs (AMD EPYC).", "r²SCAN+rVV10 single point (40 atoms, 144 k-points): 30 s on 16 vCPUs (AMD EPYC).", "Together these used 11 vCPU-minutes."]}}